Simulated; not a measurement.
{"formula": "C6H5FN2O2", "space_group": "P2_1/c", "property": "relaxed structure and formation energy", "method": {"name": "r²SCAN+rVV10", "program": "dft", "known_error": "On molecular and organic crystals with hydrogen in our tests, none with a Hubbard U, it put 14 formation energies 0.1 eV per atom below their measured enthalpies, and made volumes 5% too small, on average. Its competing phases and elements may have used any of our builds. Put on one zero, their energies agreed within 0.13 meV per atom in nine of ten, but about one magnetic run in fifty ended in another state."}, "notes": ["The hull is built from a list of measured and predicted phases of these elements, in the same method. Most of those were relaxed by a learned potential and then loosely by DFT, which in a few left the potential's cell as it was.", "The formation energy leaves out zero-point energy, which matters with so much hydrogen.", "The cohesive energy is relative to free atoms, and not to free molecules.", "An organic compound can lie far above the hull and still keep, since its bonds change only over high barriers.", "The groups are judged by their atoms' distances, and leave out bonds to metals.", "A label such as C1 counts that element's sites, in the structure's order.", "The formation energy is relative to graphite, H₂ molecules, O₂ molecules, N₂ molecules and F₂ molecules.", "Our list of phases has no other structure of this formula, so none was compared.", "In a crystal of molecules, the gap in r²SCAN+rVV10 was typically 35 to 45% narrower than by G₀W₀ in our tests."], "structure": {"cell": {"a": 5.522, "b": 15.287, "c": 6.991, "beta": 94.53}, "sites": [["C", "4e", 0.0191, 0.1825, 0.3194], ["C", "4e", 0.0319, 0.1626, 0.8206], ["C", "4e", 0.1438, 0.2417, 0.8707], ["C", "4e", 0.1986, 0.6599, 0.7796], ["C", "4e", 0.2127, 0.6898, 0.2728], ["C", "4e", 0.3242, 0.5767, 0.8469], ["H", "4e", 0.0989, 0.1191, 0.3511], ["H", "4e", 0.2233, 0.5432, 0.9534], ["H", "4e", 0.3217, 0.243, 0.9483], ["H", "4e", 0.3185, 0.6317, 0.3109], ["H", "4e", 0.348, 0.5317, 0.7283], ["O", "4e", 0.0859, 0.0135, 0.8065], ["O", "4e", 0.3371, 0.0885, 0.9946], ["N", "4e", 0.1608, 0.0831, 0.8774], ["N", "4e", 0.3184, 0.734, 0.8215], ["F", "4e", 0.4469, 0.0966, 0.5661]], "relaxed_in": "r²SCAN+rVV10", "before_relaxation": {"source": "a measured one from the Crystallography Open Database", "space_group": "P2_1/c", "cell": {"a": 5.657, "b": 15.482, "c": 7.165, "beta": 96.77}, "sites": [["C", "4e", 0.0159, 0.1841, 0.3192], ["C", "4e", 0.0266, 0.1632, 0.8203], ["C", "4e", 0.1387, 0.2407, 0.8713], ["C", "4e", 0.2019, 0.6606, 0.7803], ["C", "4e", 0.2112, 0.6907, 0.2761], ["C", "4e", 0.3296, 0.5784, 0.8446], ["H", "4e", 0.088, 0.1268, 0.345], ["H", "4e", 0.249, 0.548, 0.937], ["H", "4e", 0.296, 0.2423, 0.939], ["H", "4e", 0.304, 0.6365, 0.313], ["H", "4e", 0.347, 0.5399, 0.741], ["O", "4e", 0.0813, 0.0154, 0.8037], ["O", "4e", 0.3285, 0.0888, 0.9961], ["N", "4e", 0.1544, 0.0838, 0.8772], ["N", "4e", 0.3188, 0.7343, 0.8257], ["F", "4e", 0.4415, 0.0983, 0.5732]]}}, "values": {"formation_energy_eV_per_atom": -0.191, "energy_above_hull_meV_per_atom": 478, "cohesive_energy_eV_per_atom": 4.82, "band_gap_eV": 2.69, "gap_is_direct": false, "least_direct_gap_eV": 2.71, "density_g_per_cm3": 1.76, "volume_Å3_per_atom": 9.19, "magnetic_order": "none", "covalent_groups_of_non_metals_per_formula_unit": {"C6H5FN2O2": 1}, "dimensions_of_bonding": 0, "is_polar": false, "nearest_neighbours_Å": {"C–H": 1.08, "O–N": 1.22, "C–N": 1.33, "C–F": 1.39}, "neighbours": {"C1 and C3": "1 H at 1.08 Å and 2 C at 1.38 to 1.39 Å (C–C–C 118°)", "C2 and C4": "2 C at 1.39 to 1.51 Å and 1 N at 1.33 to 1.45 Å", "C5": "1 H at 1.08 Å, 1 N at 1.33 Å and 1 C at 1.39 Å (N–C–C 124°)", "C6": "2 H at 1.09 Å (109° apart), 1 F at 1.39 Å and 1 C at 1.51 Å (F–C–C 109°)", "H1, H2, H3, H4 and H5": "1 C at 1.08 to 1.09 Å", "O1 and O2": "1 N at 1.22 to 1.23 Å", "N1": "2 O at 1.22 and 1.23 Å (124° apart) and 1 C at 1.45 Å", "N2": "2 C at 1.33 Å (119° apart)", "F": "1 C at 1.39 Å"}, "lowest_mixture_of_other_formulas": [{"formula": "C3H3O3N3", "space_group": "C2/c", "share_of_atoms": 0.312, "formation_energy_eV_per_atom": -0.711, "structure_is_from": "the Materials Project"}, {"formula": "C", "share_of_atoms": 0.281}, {"formula": "NH4HF2", "space_group": "Pmna", "share_of_atoms": 0.25, "formation_energy_eV_per_atom": -1.183, "structure_is_from": "the Materials Project"}, {"formula": "NH4HCO3", "space_group": "Pccn", "share_of_atoms": 0.156, "formation_energy_eV_per_atom": -0.965, "structure_is_from": "the Materials Project"}], "energy_above_that_mixture_meV_per_atom": 478}, "measured": ["Measured at 120 K: a = 5.657 Å, b = 15.482 Å, c = 7.165 Å and β = 96.77° (Harsanyi et al., Beilstein journal of organic chemistry, 2014; COD 4029599). The relaxed volume is 5.6% smaller. In the measured cell, the relaxed fractional coordinates put every atom but H within 0.07 Å of its measured place, and every H within 0.22 Å. A measured place of H is often rough, above all where it was found with X-rays, which hardly see H and put it too near the atom that it is bonded to.", "Measured: volume 9.74 Å³/atom (120 K, diffraction)."], "notes_on_the_results": {"notes": ["DFT reaches this structure both by itself and after a learned potential has taken the relaxation's first steps. No distortion of lower symmetry was looked for, except any that an order of spins or orbitals brings, so the crystal may be unstable against one.", "Its volume ends 6% smaller than in the measured structure from which it began. The calculation leaves out thermal and zero-point expansion.", "The strongest bonds, judged by their lengths, form separate C₆H₅O₂N₂F groups, and the shortest contact between those is H–O at 2.34 Å. Between atoms other than H it is N–F at 2.80 Å.", "No moments survive from a start with parallel spins.", "The band gap is indirect, from the zone-boundary point k = (0.5, 0, 0) to Γ. The least direct gap lies at Γ. Here k is in the reciprocal axes of the conventional cell."]}, "run_times": {"relaxation_and_ground_state": ["The learned potential PET-MAD, first guess at the structure, which DFT may not use (64 atoms): 17 s on 4 vCPUs (Intel Xeon).", "r²SCAN+rVV10 single point, 2 runs (64 atoms, spin-polarised): 32 s (16 k-points) and 36 s (18 k-points) on 16 vCPUs.", "r²SCAN+rVV10 relaxation, 5 runs (64 atoms): from 10 s (16 k-points, 2 steps) to 29 s (72 k-points, 2 steps) on 16 vCPUs, summing to 89 s.", "r²SCAN+rVV10 single point with band energies, 2 runs (64 atoms, 16 k-points): 5 s (bands at 10 k-points) and 54 s (bands at 55 k-points) on 16 vCPUs.", "Together these used 59 vCPU-minutes."]}}